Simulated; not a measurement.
{"formula": "Rb3Ag4Cl9", "space_group": "R-3m", "property": "band gap", "method": {"name": "HSE06, without phonons or spin–orbit coupling", "program": "dft", "known_error": "In our tests HSE06 closed several narrow gaps, of up to 0.3 eV, and an optical one of 0.75 eV. A zero can also be false where the real crystal has a lower symmetry."}, "notes": ["The calculation keeps the crystal's symmetry, so it could miss a gap that needs orbitals or charges to order, or atoms to pair."], "caution": "The crystal's structure or ground state is in some doubt; see the notes after the results.", "structure": {"cell": {"a": 7.066, "c": 29.11}, "sites": [["Rb", "3a", 0, 0, 0], ["Rb", "6c", 0, 0, 0.4227], ["Ag", "6c", 0, 0, 0.1653], ["Ag", "6c", 0, 0, 0.2806], ["Cl", "9e", 0.5, 0, 0], ["Cl", "18h", 0.1643, 0.8357, 0.894]], "relaxed_in": "r²SCAN+rVV10", "starting_structure": "a calculated one from the Alexandria database"}, "values": {"band_gap_eV": 0.0}, "ground_state": {"method": "r²SCAN+rVV10", "program": "dft", "energy_above_hull_meV_per_atom": 29, "band_gap_eV": 0.0, "magnetic_order": "none"}, "notes_on_the_results": {"notes": ["The valence and conduction bands overlap, by at least 0.57 eV.", "The remaining notes are on the crystal's structure and ground state.", "The crystal's relaxation began in space group R32 with 16 atoms in the primitive cell, and ended within 0.03 Å of the higher symmetry of space group R-3m.", "By the formula's charges, there are holes on its Ag or its anions, which r²SCAN+rVV10 may spread too far. So the real crystal may have moments or a gap, as most other salts with such holes do in our calculations."]}, "run_times": {"this_property": ["HSE06 single point with band energies (16 atoms, 49 k-points, bands at 9 k-points): 1.9 min on 16 vCPUs (Intel Xeon).", "HSE06 single point (16 atoms, 49 k-points): 55 s on 16 vCPUs (Intel Xeon).", "Together these used 44 vCPU-minutes."]}}